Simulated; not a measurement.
{"formula": "Hf2TiPd", "space_group": "P4/mmm", "property": "electric field gradients and quadrupole couplings", "method": {"name": "r²SCAN", "program": "our DFT code", "known_error": "In our tests on 74 crystals, none a known magnet or with a U, 83 quadrupole couplings lay typically 10% from the measured ones, but small ones can be far off, and in four salts with nearly degenerate d orbitals Fe's Mössbauer splittings were mostly 1.6 to 3 times too large."}, "notes": ["The gradients are for atoms at rest. Vzz is the tensor's principal value of largest size. A coupling is the size of eQVzz/h, for the isotope's tabulated quadrupole moment Q (Stone, IAEA, INDC(NDS)-0833, 2021).", "Spin–orbit coupling is left out, which can move the gradients at and beside Hf. In our tests it moved some heavy elements' by next to nothing, and Bi's in Bi₂Se₃ by over half.", "The gradient at Pd is what is left of large parts that cancel. In our repeats of gradients over 0.3 × 10²¹ V/m² that passed our other checks, our DFT code's and VASP's sizes differed by over a quarter at 3 of 36 sites of Pd and 12 of 55 of Pt.", "The gradients are those of the magnetic state, whose order, uneven filling of the orbitals or slight distortion can give a site a gradient or an asymmetry that the structure's symmetry forbids. Where it makes a site's atoms differ, the largest is given. An NQR line leaves out the hyperfine field of that order, which would split it.", "The remaining notes are on the crystal's structure and ground state.", "r²SCAN can give a metal moments that are too large, or that the real one lacks, and can choose the wrong order."], "caution": "Some of these results are doubtful; see the notes after them.", "structure": {"cell": {"a": 3.356, "c": 6.698}, "sites": [["Hf", "2g", 0, 0, 0.2552], ["Ti", "1c", 0.5, 0.5, 0], ["Pd", "1d", 0.5, 0.5, 0.5]], "relaxed_in": "r²SCAN", "starting_structure": "a calculated one from the Alexandria database"}, "values": {"sites": {"Hf": {"Vzz_1e21_V_per_m2": 3.09, "asymmetry": 0.0, "isotope": "177Hf", "quadrupole_coupling_size_MHz": 252, "highest_NQR_line_MHz": 54.0}, "Ti": {"Vzz_1e21_V_per_m2": 4.58, "asymmetry": 0.0, "Vzz_axis": "along c", "isotope": "49Ti", "quadrupole_coupling_size_MHz": 27.3, "highest_NQR_line_MHz": 5.86}, "Pd": {"Vzz_1e21_V_per_m2": -10.5, "asymmetry": 0.0, "isotope": "105Pd", "quadrupole_coupling_size_MHz": 168, "highest_NQR_line_MHz": 50.5}}}, "ground_state": {"method": "r²SCAN", "program": "our DFT code", "energy_above_hull_meV_per_atom": 41, "magnetic_order": "antiferromagnetic"}, "notes_on_the_results": {"notes": ["At Hf and Pd, a coarser mesh of k-points may change the gradient by up to a quarter, or by 0.04 × 10²¹ V/m² where it is small."]}, "run_times": {"this_property": ["Our DFT code, r²SCAN single point with electric field gradients, 2 runs (8 atoms, spin-polarised): 24 s (1,210 k-points) and 50 s (2,592 k-points) on 16 vCPUs (AMD EPYC)."]}}